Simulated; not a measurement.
{"material": "amorphous Hf₆₇Sr₃₃ oxide", "nominal_atomic_percent": {"Hf": 25.09, "O": 62.55, "Sr": 12.36}, "how_its_cells_were_made": "The learned potential PET-MAD-S 1.6 cooled 6 melts of about 100 atoms (starting temperature 4400 to 4500 K) at 96 to 99 K/ps, with its pressure corrected to DFT's, to 45% of their starting temperature, and then to 300 K in a few ps. VASP, in r²SCAN+rVV10 without spin, then relaxed each glass's atoms and volume at 0 K. Springs kept the hot anions from pairing. So fast a quench leaves more disorder than a real glass has, and the composition may really crystallise or unmix.", "cell": "Number 2 of 6. One cell's values scatter about the glass's.", "atoms_in_the_cell": {"Hf": 25, "O": 63, "Sr": 13}, "structure": {"method": "A learned potential's quench, last relaxed in r²SCAN+rVV10 by our DFT code.", "cubic_cell_side_angstrom": 11.361, "positions_angstrom": {"Hf": [[8.5, 9.21, 2.9], [9.94, 8.76, 5.73], [10.19, 10.45, 0.57], [4.07, 1.87, 10.02], [8.49, 4.74, 7.72], [2.37, 1.92, 6.37], [0.32, 1.46, 10.56], [6.97, 6.48, 4.87], [10.2, 1.95, 1.85], [1.73, 7.5, 9.4], [7.88, 0.59, 4.03], [1.82, 9.53, 6.15], [2.44, 4.32, 8.68], [0.7, 5.72, 6.11], [10.88, 2.53, 7.51], [9.08, 7.71, 10.39], [5.14, 2.04, 3.89], [9.09, 6.23, 2.2], [8.97, 3.86, 4.71], [0.45, 4.42, 2.39], [7.49, 8.23, 7.8], [10.93, 10.11, 8.62], [3.12, 6.27, 0.72], [4.15, 6.9, 6.74], [5.77, 0.06, 1.47]], "O": [[3.11, 7.23, 2.45], [0.45, 1.57, 5.99], [9.75, 7.78, 3.68], [9.72, 4.11, 2.59], [7.79, 5.18, 3.49], [3.69, 7.59, 8.61], [5.07, 6.77, 4.76], [7.11, 8.0, 9.82], [9.68, 1.17, 11.3], [0.0, 9.45, 1.75], [6.7, 9.96, 7.78], [8.53, 6.09, 0.3], [9.48, 8.92, 7.69], [1.29, 3.78, 6.85], [5.04, 1.68, 0.42], [6.58, 1.47, 5.25], [8.9, 8.62, 1.0], [3.73, 8.85, 6.19], [9.13, 2.82, 6.52], [9.93, 3.89, 8.7], [7.03, 4.02, 8.75], [4.03, 5.0, 7.6], [2.1, 5.59, 10.34], [3.19, 2.35, 8.11], [9.11, 10.3, 4.64], [9.23, 11.27, 2.26], [11.22, 10.27, 6.42], [0.32, 7.76, 5.78], [4.05, 3.81, 10.11], [11.03, 6.15, 1.6], [2.52, 8.01, 11.16], [10.67, 0.82, 8.63], [7.36, 4.65, 5.86], [1.84, 9.77, 4.2], [6.19, 6.82, 7.15], [2.68, 11.33, 6.6], [2.54, 6.36, 5.73], [8.79, 6.49, 8.64], [0.52, 2.5, 3.06], [0.88, 2.96, 9.29], [1.41, 9.22, 8.29], [11.07, 7.61, 10.0], [8.08, 7.88, 5.77], [6.98, 10.68, 0.2], [11.31, 3.16, 0.55], [3.8, 2.73, 5.25], [7.27, 7.58, 2.93], [10.05, 5.16, 5.79], [4.14, 0.64, 3.04], [1.14, 5.97, 8.11], [4.78, 3.57, 2.76], [5.04, 6.04, 0.46], [2.38, 1.1, 10.83], [2.32, 4.6, 1.65], [0.36, 10.69, 10.45], [9.33, 1.95, 3.89], [6.77, 10.36, 3.18], [9.4, 9.78, 10.06], [4.52, 9.9, 1.35], [0.89, 5.26, 4.1], [6.81, 1.62, 2.6], [0.34, 0.66, 1.32], [5.41, 0.98, 8.91]], "Sr": [[0.83, 7.75, 3.17], [3.43, 5.18, 3.88], [5.57, 5.81, 9.44], [2.67, 2.17, 1.69], [5.63, 2.9, 7.19], [4.4, 10.18, 8.15], [4.29, 9.09, 3.72], [10.97, 5.06, 10.43], [0.06, 0.15, 4.08], [2.14, 10.14, 0.81], [6.22, 3.86, 1.0], [7.68, 0.23, 9.52], [6.15, 8.25, 0.66]]}}, "density": {"method": "The volume that VASP's r²SCAN+rVV10 gave after the learned potential's quench.", "known_error": "It was 4% from the measured density (root mean square) in 45 oxide glasses and dense films.", "g_per_cm3": 7.49}, "thermal_conductivity": {"method": "Calculated by the harmonic theory of Allen and Feldman, in r²SCAN+rVV10 without spin, by our plane-wave PAW DFT code. That relaxed the cell's atoms again at its volume, to 0.003 eV/Å, and found its force constants by perturbation theory, at 500 eV and Γ. They were interpolated to 4×4×4 wavevectors, with the long-ranged forces of the Born charges. A mode's diffusivity sums its couplings to the others by the heat flux, and we gave that sum's delta function a Gaussian's standard deviation of 0.96 meV, which is four spacings of the lower half of the modes. The modes have Bose–Einstein statistics, and the structure is frozen at every temperature. Anharmonicity, the long free paths of sound waves, any electrons' heat and a film's interfaces are left out.", "known_error": "It usually reads low, and it failed its check on films. For about 55 bulk oxide glasses at room temperature, it gave a median 0.8 of the measured value, and 0.65 to 1.1 for eight in ten. About a quarter of those were measured as diffusivities, which we multiplied by our own heat capacities. For 19 oxide and nitride films the median was 0.8 too, but that range was 0.5 to 1.6, and it predicted the changes between one laboratory's films no better than assuming none. In–Zn and In–Ga–Zn oxides read 0.45 to 0.75, and no oxide of Hf or Zr could be checked. Other temperatures are nearly unchecked, and the cold values can be much lower still, as Si₃N₄'s was at 100 K.", "at_300_k_w_per_m_k": 0.673, "along_x_y_and_z_at_300_k_w_per_m_k": [0.635, 0.681, 0.703], "by_temperature_w_per_m_k": {"100 K": 0.366, "150 K": 0.485, "200 K": 0.571, "250 K": 0.631, "300 K": 0.673, "400 K": 0.724, "500 K": 0.753, "600 K": 0.769}}, "dielectric_response": {"method": "Perturbation theory in r²SCAN+rVV10 by our DFT code, on a shifted 2×2×2 mesh, with the ions' part from the harmonic modes at Γ. One soft mode can dominate that part in a cell.", "known_error": "These weren't themselves checked against measurements. In 356 oxide cells both constants were a median 2% above those of a method in VASP, whose static constant erred by about 25% against measured oxides. That one was 1.6 to 1.8 times too high for five of nine films with much La or Zr, and only 0.4 to 0.6 of the four highest measured constants, those of Nb₂O₅, SrTa₂O₆, LaLuO₃ and a bismuth borate.", "electronic_dielectric_constant": 3.77, "static_dielectric_constant": 15.5, "mean_born_charges_e": {"Hf": 4.57, "O": -2.34, "Sr": 2.55}}, "run_times": ["r²SCAN+rVV10 relaxation, perturbation theory with a field and Allen–Feldman sums in our DFT code (101 atoms): 899 s on 16 vCPUs (AMD EPYC)."]}